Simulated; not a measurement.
{"formula": "Rb4Ce3TbS8", "space_group": "R-3m", "property": "electric field gradients and quadrupole couplings", "method": {"name": "r²SCAN+rVV10", "program": "our DFT code", "known_error": "In our tests on 74 crystals, none a known magnet or with a U, 83 quadrupole couplings lay typically 10% from the measured ones, but small ones can be far off, and in four salts with nearly degenerate d orbitals Fe's Mössbauer splittings were mostly 1.6 to 3 times too large."}, "notes": ["The gradients are for atoms at rest. Vzz is the tensor's principal value of largest size. A coupling is the size of eQVzz/h, for the isotope's tabulated quadrupole moment Q (Stone, IAEA, INDC(NDS)-0833, 2021). A site's number counts its element's sites in the structure's order.", "Spin–orbit coupling is left out, which can move the gradients at and beside Ce. In our tests it moved some heavy elements' by next to nothing, and Bi's in Bi₂Se₃ by over half.", "The gradients are those of the magnetic state, whose order, uneven filling of the orbitals or slight distortion can give a site a gradient or an asymmetry that the structure's symmetry forbids. Where it makes a site's atoms differ, the largest is given. An NQR line leaves out the hyperfine field of that order, which would split it.", "Any hyperfine field from the 4f moments of Tb is left out.", "The remaining notes are on the crystal's structure and ground state.", "Tb is calculated as trivalent, with its 4f electrons held in the core, so their moment and levels are left out. Its PAW file is pslibrary's, regenerated with an added f projector that was set by agreement with VASP.", "r²SCAN leaves the 4f electron of trivalent Ce at the Fermi level, which can make an insulator a metal. A partly filled 4f shell has several states in r²SCAN, and a calculation can end in one that is up to 0.1 eV per atom above the lowest.", "r²SCAN+rVV10 can choose the wrong magnetic order, or give one to a crystal that really has none."], "caution": "The crystal's structure or ground state is in some doubt; see the notes after the results.", "values": {"sites": {"Rb1": {"Vzz_1e21_V_per_m2": -4.8, "asymmetry": 0.0, "Vzz_axis": "along c", "isotope": "87Rb", "quadrupole_coupling_size_MHz": 15.5, "highest_NQR_line_MHz": 7.75}, "Rb2": {"Vzz_1e21_V_per_m2": -5.7, "asymmetry": 0.07, "Vzz_axis": "along c", "isotope": "87Rb", "quadrupole_coupling_size_MHz": 18.4, "highest_NQR_line_MHz": 9.21}, "Ce": {"Vzz_1e21_V_per_m2": null}, "Tb": {"Vzz_1e21_V_per_m2": null}, "S1": {"Vzz_1e21_V_per_m2": 0.59, "asymmetry": 0.0, "isotope": "33S", "quadrupole_coupling_size_MHz": 0.993, "highest_NQR_line_MHz": 0.497}, "S2": {"Vzz_1e21_V_per_m2": 1.01, "asymmetry": 0.46, "isotope": "33S", "quadrupole_coupling_size_MHz": 1.69, "highest_NQR_line_MHz": 0.876}}}, "structure": {"cell": {"a": 8.395, "c": 22.815}, "sites": [["Rb", "3a", 0, 0, 0], ["Rb", "9e", 0.5, 0, 0], ["Ce", "9d", 0.5, 0, 0.5], ["Tb", "3b", 0, 0, 0.5], ["S", "6c", 0, 0, 0.2333], ["S", "18h", 0.1624, 0.8376, 0.5658]], "relaxed_in": "r²SCAN+rVV10", "starting_structure": "a calculated one from the Alexandria database"}, "ground_state": {"method": "r²SCAN+rVV10", "program": "our DFT code", "energy_above_hull_meV_per_atom": 4, "magnetic_order_without_the_4f_moments_of_Tb": "antiferromagnetic", "kind_of_order_is_decided_in_this_method": false}, "notes_on_the_results": {"notes": ["In 10²¹ V/m², Vzz comes out as +5.44 (asymmetry 0.08) at Ce. That isn't given as a value, since the f shell may be partly filled, and this calculation can't be relied on for which of its orbitals are filled.", "In 10²¹ V/m², Vzz comes out as +4.42 (asymmetry 0.00) at Tb. That isn't given as a value, since the 4f electrons are frozen as a round shell, which leaves out their own gradient.", "The remaining notes are on the crystal's structure and ground state.", "The magnetic order is undecided, since the states that were compared may fill their orbitals differently.", "Beside the open 4f shell of trivalent Ce, the gap in r²SCAN+rVV10 usually opens at the 4f levels, and one of this size was typically a third of HSE06's in our tests."]}, "run_times": {"this_property": ["Our DFT code, r²SCAN+rVV10 single point with electric field gradients (32 atoms, 48 k-points, spin-polarised): 3.6 min on 16 vCPUs (AMD EPYC)."]}}